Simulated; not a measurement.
{"formula": "BaCaSn", "space_group": "Pnma", "property": "surface energy and band edges", "of": {"face": "(1 0 1)", "termination": "BaSn, with Ba at 0.24 Å beneath it as cut"}, "method": {"name": "r²SCAN on a slab, with HSE06 for the band edges that are marked so", "program": "dft", "known_error": "In our tests on ten faces, ionisation energies were on average 0.4 eV off in HSE06 and 0.8 in r²SCAN, and up to 1.1 and 1.7 too low (MgO), and seven faces' affinities 0.3 and 0.4 eV off on average, and up to 0.9 and 1.2; the surface energy is untested."}, "notes": ["The slab is bare and stoichiometric. A learned potential (PET-OMat) chose its cut and starting positions, from which r²SCAN relaxed it, with its middle held. A reconstruction may have been missed.", "The values leave out spin–orbit coupling."], "values": {"surface_energy_J_per_m2": 0.58, "ionisation_energy_eV": 2.7, "electron_affinity_eV": 2.19, "ionisation_energy_hse06_eV": 2.8, "electron_affinity_hse06_eV": 2.17, "gap_at_face_eV": 0.51, "tensile_surface_stress_averaged_over_directions_N_per_m": 0.1, "outer_atoms_move_out_from_slab_middle_A": {"Sn": -0.26, "Ba": 0.16}}, "structure": {"cell": {"a": 8.898, "b": 5.318, "c": 9.674}, "sites": [["Ba", "4c", 0.0207, 0.25, 0.1818], ["Ca", "4c", 0.1441, 0.25, 0.5728], ["Sn", "4c", 0.2768, 0.25, 0.8929]], "relaxed_in": "r²SCAN", "starting_structure": "a calculated one from the Materials Project", "slab": {"atoms": 36, "thickness_A": 19.6, "surface_cell": {"a": 5.32, "b": 13.14, "gamma": 90.0}}}, "ground_state": {"method": "r²SCAN", "program": "dft", "energy_above_hull_meV_per_atom": 0, "magnetic_order": "none"}, "notes_on_the_results": {"notes": ["The cut breaks 8.6 Ba–Sn (3.61 to 3.82 Å) and 2.9 Ca–Sn (3.31 Å) bonds per nm², besides 8.6 Ba–Ca (4.13 to 4.16 Å) and 5.7 Ba–Ba (4.42 Å) contacts, for the two new faces together.", "The remaining notes are on the crystal's structure and ground state.", "At its size, the gap in r²SCAN is typically 20 to 40% too narrow, by our tests, and can be under half the real one."]}, "run_times": {"this_property": ["The learned potential PET-OMat, first guess at the structure, which DFT may not use (12 atoms): 9 s on 4 vCPUs (Intel Xeon).", "The learned potential PET-OMat, screening and relaxations of candidate slabs, 3 runs (at most 128 atoms): from 27 s (1 face) to 2.7 min (13 faces) on 16 vCPUs, summing to 4.1 min.", "r²SCAN relaxation in a fixed cell (24 atoms, 10 k-points, cell with vacuum, 5 steps): 2.0 min on 4 vCPUs (Intel Xeon Platinum 8488C).", "r²SCAN single point, 4 runs: from 22 s (12 atoms, 108 k-points) to 1.9 min (24 atoms, 18 k-points, cell with vacuum) on 4 vCPUs, summing to 3.6 min.", "r²SCAN relaxation in a fixed cell, 5 runs (cell with vacuum): from 18 s (24 atoms, 15 k-points, 4 steps) to 50 s (36 atoms, 15 k-points, 4 steps) on 16 vCPUs (AMD EPYC), summing to 2.8 min.", "r²SCAN single point, 5 runs (cell with vacuum): from 10 s (24 atoms, 18 k-points) to 45 s (36 atoms, 24 k-points) on 16 vCPUs (AMD EPYC), summing to 2.3 min.", "r²SCAN single point, 3 runs (24 atoms, 8 k-points, cell with vacuum): 34 to 41 s each on 4 vCPUs (AMD EPYC), summing to 1.9 min.", "r²SCAN single point with band energies, 3 runs (36 atoms, cell with vacuum): from 55 s (18 k-points, bands at 18 k-points) to 96 s (24 k-points, bands at 22 k-points) on 16 vCPUs (AMD EPYC), summing to 3.6 min.", "r²SCAN single point with band energies, 2 runs (12 atoms, bands at 1 k-point): 14 s (45 k-points) and 15 s (54 k-points) on 4 vCPUs (AMD EPYC).", "HSE06 single point with band energies (12 atoms, 45 k-points, bands at 5 k-points): 35 s on 32 vCPUs (AMD EPYC).", "HSE06 single point, 3 runs (24 atoms, 8 k-points, cell with vacuum): 75 to 99 s each on 16 vCPUs (AMD EPYC), summing to 4.3 min.", "Together these used 5.4 vCPU-hours.", "These runs were for 3 cuts of its faces together."]}}